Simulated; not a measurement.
{"formula": "C12H9InO6", "space_group": "Pmc2_1", "property": "refractive index and optical absorption", "method": {"name": "r²SCAN+rVV10 by independent particles, moved to HSE06's gap, without excitons, local fields, phonons or spin–orbit coupling", "program": "dft", "known_error": "In our tests on 54 crystals with direct gaps over 1.2 eV, it missed the refractive index measured below the gap by 3% on average, while Abbe numbers were about a quarter too high, and absorption near the edge was often only half the measured."}, "notes": ["Local fields would lower the index and the absorption most for light polarised perpendicular to its layers. In our tests on four layered semiconductors, that index less the one within the layers was 0.2 to 0.6 too high, so a large birefringence may be half the real one, and a small one many times too small or of the wrong sign.", "The onsets share the error of HSE06's gap. In our tests on 150 semiconductors to which it gave 1 to 4 eV, HSE06 missed the measured gap by 0.3 eV on average, and was up to about 1 eV too narrow in ionic ones.", "Coordinates of k are in the reciprocal axes of the conventional cell.", "The remaining notes are on the crystal's structure and ground state.", "The gap in r²SCAN+rVV10 is typically 20 to 30% too narrow, by our tests."], "caution": "The crystal's structure or ground state is in some doubt; see the notes after the results.", "values": {"refractive_index_at_long_wavelengths": 1.89, "electronic_permittivity": 3.56, "refractive_index_at_589_nm": 1.97, "refractive_index_at_589_nm_by_polarisation": {"along a": 2.29, "along b": 1.63, "along c": 1.95}, "birefringence_at_long_wavelengths": 0.536, "birefringence_at_589_nm": 0.658, "abbe_number": 12, "onset_of_direct_absorption_at_1_per_μm_eV": 3.22, "onset_above_band_gap_eV": 0.02, "onset_of_direct_absorption_at_10_per_μm_eV": 3.99, "direct_absorption_at_589_nm_per_μm": 0, "efficiency_of_an_ideal_solar_cell_0.5_μm_thick_by_direct_absorption_percent": 2.6}, "structure": {"cell": {"a": 12.344, "b": 6.898, "c": 6.262}, "sites": [["In", "2a", 0, 0.1541, -0.0048], ["H", "2a", 0, 0.2246, 0.4117], ["H", "4c", 0.0619, 0.461, 0.6204], ["H", "4c", 0.2279, 0.3156, 0.4267], ["H", "4c", 0.3978, 0.1286, 0.9865], ["H", "4c", 0.4006, 0.3761, 0.2403], ["C", "2b", 0.5, 0.2146, 0.7207], ["C", "2b", 0.5, 0.2879, 0.5066], ["C", "4c", 0.1984, 0.205, 0.831], ["C", "4c", 0.3038, 0.2249, 0.721], ["C", "4c", 0.3043, 0.2922, 0.5075], ["C", "4c", 0.3997, 0.1832, 0.824], ["C", "4c", 0.4002, 0.323, 0.4033], ["O", "2a", 0, 0.1084, 0.3265], ["O", "2a", 0, 0.4713, 0.0546], ["O", "4c", 0.1127, 0.2535, 0.7286], ["O", "4c", 0.1896, 0.1451, 0.0199]], "relaxed_in": "r²SCAN+rVV10", "starting_structure": "a measured one from the Crystallography Open Database"}, "ground_state": {"method": "r²SCAN+rVV10", "program": "dft", "energy_above_hull_meV_per_atom": 156, "magnetic_order": "none"}, "notes_on_the_results": {"notes": ["Every transition is moved up by 0.64 eV, which makes the least direct gap 3.21 eV, as in HSE06. That is also its band gap, to within 0.02 eV.", "The transition across r²SCAN+rVV10's least direct gap, at the zone-boundary point k = (0.5, 0, 0), is weak: its Kane energy 2|p|²/m is 0.26 eV, as a mean over polarisations (0.00 along a, 0.00 along b and 0.79 along c). The first transition at that point whose mean Kane energy is 1 eV or more lies 0.97 eV higher.", "Some polarisation reaches 1 per μm at 3.21 eV, and at 3.94 eV all of them do, a spread of 0.73 eV. By axis, it is first reached at 3.94 eV along a, 3.62 eV along b and 3.21 eV along c.", "Up to 10 eV, the mean ε₂, smoothed, has 5 peaks, of which the lowest in energy and the most prominent are 5.6 at 4.2 eV, 7.0 at 4.6 eV, 2.5 at 7.4 eV and 1.7 at 8.9 eV.", "Sunlight (AM1.5G) offers 1.1 mA/cm² above the band gap of 3.20 eV, of which a film 500 nm thick on a mirror, with no reflection at its front, absorbs 1.0. With only the radiative loss of a perfect absorber with that gap, a film's efficiency would be 2.6%.", "The remaining notes are on the crystal's structure and ground state.", "The crystal's relaxation moved far from the starting structure.", "Its cell's b ends 7% shorter than in the measured structure from which it began. The calculation leaves out thermal and zero-point expansion."]}, "run_times": {"this_property": ["HSE06 single point with band energies (56 atoms, 18 k-points, bands at 6 k-points): 65 s on 16 vCPUs (AMD EPYC).", "r²SCAN+rVV10 single point with independent-particle optics, 2 runs (56 atoms, 36 k-points): 31 s (1 k-point for the optics, 78 empty bands) and 9.3 min (132 empty bands) on 16 vCPUs (AMD EPYC).", "Together these used 2.9 vCPU-hours."]}}